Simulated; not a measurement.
{"formula": "Li9Co7O16", "space_group": "P-1", "property": "magnetic ordering temperature, exchange couplings and magnons", "method": {"name": "r²SCAN+U (U = 2.3 eV on Co) fit to collinear orders' energies, with a classical Monte Carlo", "program": "The DFT code and UppASD 6.0.2", "known_error": "On oxides and fluorides with a U it was mostly too low, and came within a quarter of the measured ordering temperature for 7 of 9 in our first test but only 1 of 11 in a second, where it gave 0.1 to 2 times the measured one, and it was far too high for a ferromagnetic iodide."}, "notes": ["These values belong to the calculated collinear order, which may well not be the real one, and another order would have others.", "The couplings are from the energies of collinear orders, with the relaxed crystal held. 25 runs were made, in cells of up to 64 atoms. The k-meshes have 18 to 45 points.", "The model leaves out anisotropy, which can hold a collinear order against a small gain.", "The Curie–Weiss temperature is much rougher than an ordering temperature, and can have the wrong sign where couplings compete.", "A coupling's neighbours are the number of such pairs that an atom of its first site has, on average.", "With the same couplings, quantum spins S would have mean-field and Curie–Weiss temperatures (S + 1)/S times as large as these classical ones.", "With a U the couplings and magnons may still be too strong. Classical spins order too low, which can hide that in the temperature.", "An element's sites are numbered as they come in the structure.", "The remaining notes are on the crystal's structure and ground state.", "In our tests on oxides, the gap in r²SCAN with a U missed measured ones by 0.5 eV on average, and was about as often too wide as too narrow.", "r²SCAN+U can choose the wrong magnetic order, or give one to a crystal that really has none."], "caution": "Some of these results are doubtful; see the notes after them.", "structure": {"cell": {"a": 6.323, "b": 6.352, "c": 7.427, "alpha": 75.43, "beta": 65.25, "gamma": 71.69}, "sites": [["Li", "1a", 0, 0, 0], ["Li", "2i", 0.0558, 0.4319, 0.8268], ["Li", "2i", 0.1875, 0.3134, 0.4346], ["Li", "2i", 0.2997, 0.1856, 0.0617], ["Li", "2i", 0.432, 0.059, 0.691], ["Co", "1h", 0.5, 0.5, 0.5], ["Co", "2i", 0.1252, 0.8758, 0.6256], ["Co", "2i", 0.2472, 0.7544, 0.2456], ["Co", "2i", 0.3739, 0.626, 0.8753], ["O", "2i", 0.0531, 0.7204, 0.8889], ["O", "2i", 0.0724, 0.1518, 0.7128], ["O", "2i", 0.176, 0.6115, 0.5164], ["O", "2i", 0.2035, 0.0178, 0.3493], ["O", "2i", 0.2946, 0.4865, 0.1481], ["O", "2i", 0.3446, 0.8795, 0.9828], ["O", "2i", 0.4272, 0.3562, 0.7707], ["O", "2i", 0.4538, 0.7673, 0.6022]], "relaxed_in": "r²SCAN+U (U = 2.3 eV on Co)", "starting_structure": "a calculated one from the Materials Project"}, "values": {"neel_temperature_K": null, "mean_field_temperature_K": null, "curie_weiss_temperature_K": -9.7, "model_keeps_the_order": false, "magnon_bandwidth_meV": null, "mean_spins_with_what_they_induce_μB": {"Co3": 1.0}, "chief_couplings": [{"pair": "Co3–Co3", "distance_Å": 4.87, "neighbours": 1, "spins": "opposed", "J_meV": -0.63}, {"pair": "Co3–Co3", "distance_Å": 4.87, "neighbours": 1, "spins": "opposed", "J_meV": -0.49}, {"pair": "Co3–Co3", "distance_Å": 4.9, "neighbours": 1, "spins": "opposed", "J_meV": 0.09}, {"pair": "Co3–Co3", "distance_Å": 4.98, "neighbours": 1, "spins": "opposed", "J_meV": -0.08}, {"pair": "Co3–Co3", "distance_Å": 5.52, "neighbours": 1, "spins": "opposed", "J_meV": -1.26}, {"pair": "Co3–Co3", "distance_Å": 5.69, "neighbours": 1, "spins": "opposed", "J_meV": 0.12}, {"pair": "Co3–Co3", "distance_Å": 6.32, "neighbours": 2, "spins": "parallel", "J_meV": -0.04}, {"pair": "Co3–Co3", "distance_Å": 6.35, "neighbours": 2, "spins": "parallel", "J_meV": -0.01}, {"pair": "Co3–Co3", "distance_Å": 7.43, "neighbours": 4, "spins": "parallel", "J_meV": -0.05}, {"pair": "Co3–Co3", "distance_Å": 7.43, "neighbours": 1, "spins": "opposed", "J_meV": 0.05}, {"pair": "Co3–Co3", "distance_Å": 7.47, "neighbours": 2, "spins": "parallel", "J_meV": 0.0}, {"pair": "Co3–Co3", "distance_Å": 7.52, "neighbours": 1, "spins": "opposed", "J_meV": 0.01}, {"pair": "Co3–Co3", "distance_Å": 8.47, "neighbours": 2, "spins": "parallel", "J_meV": 0.0}]}, "ground_state": {"method": "r²SCAN+U", "program": "dft", "energy_above_hull_meV_per_atom": 9, "magnetic_order": "antiferromagnetic"}, "notes_on_the_results": {"notes": ["They are fitted to E = −Σ J e·e over pairs of unit vectors, so a positive J favours parallel spins. There are 14 couplings, out to 8.5 Å, which take in those of longer bonds. The fit has no separate term for 2 bonds within that reach, the shortest at 8.42 Å, so their couplings are either missing or taken in by others. The fit misses the energies by 0.00 meV per spin, where those energies span 2.4 meV per spin. One of the orders lies 0.17 meV per spin below the calculated order.", "All of one atom's couplings add up to: Co3 +1.88 meV. In such a sum each counts as positive where it favours this order. In the model, parallel spins lie 2.2 meV per spin above this order, with the structure held.", "Cooled in UppASD, the model ends in a spiral or canted state, 0.18 meV per spin below this order. That gain is 15.7% of the cooled state's energy. In that state the Co3–Co3 pairs at 4.90 Å that are opposed in this order have a mean cosine of +0.97, and the Co3–Co3 pairs at 6.32 Å that are parallel in this order have a mean cosine of −1.00.", "In a classical Monte Carlo (UppASD) the cooled state orders at 3.3 K, against 8.6 K in mean field. Since that state isn't the collinear order that was calculated, neither of its temperatures is given as a value."]}, "run_times": {"this_property": ["r²SCAN+U single point, 25 runs (spin-polarised): from 16 s (32 atoms, 45 k-points) to 3.1 min (64 atoms, 18 k-points) on 16 vCPUs, summing to 31 min.", "UppASD, classical Heisenberg Monte Carlo temperature scan with the model's ground state (2 spins and 20 couplings per cell, supercells of some thousands of spins): 20 s on 16 vCPUs (Intel Xeon).", "Together these used 8.4 vCPU-hours."]}}